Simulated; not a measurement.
{"material": "amorphous Ni₈₀Si₂₀", "nominal_atomic_percent": {"Ni": 80.0, "Si": 20.0}, "how_its_cells_were_made": "The learned potential PET-MAD-S 1.6 cooled 6 melts of about 100 atoms (starting temperature 1700 to 1900 K) at 19 to 57 K/ps, with its pressure corrected to DFT's, to 45% of their starting temperature, and then to 300 K in a few ps. VASP, in r²SCAN at one k-point, with collinear spin from a ferromagnetic start, then relaxed each glass's atoms and volume at 0 K. So fast a quench leaves more disorder than a real glass has, and the composition may really crystallise or unmix.", "cell": "Number 2 of 5. One cell's values scatter about the glass's.", "atoms_in_the_cell": {"Ni": 80, "Si": 20}, "structure": {"method": "A learned potential's quench, relaxed in r²SCAN by VASP.", "cubic_cell_side_angstrom": 10.244, "positions_angstrom": {"Ni": [[7.75, 8.37, 8.62], [5.36, 7.7, 2.07], [2.83, 3.76, 7.64], [1.75, 8.25, 7.22], [0.48, 1.02, 9.75], [1.04, 8.99, 0.83], [2.85, 9.72, 5.45], [3.98, 7.61, 8.02], [2.59, 1.61, 8.67], [7.04, 9.79, 6.57], [5.0, 8.56, 6.06], [4.32, 3.14, 9.54], [9.53, 4.93, 2.6], [9.56, 7.13, 3.75], [1.18, 6.77, 1.86], [2.61, 0.52, 0.77], [9.1, 5.16, 5.07], [5.95, 1.55, 3.15], [8.45, 1.78, 0.45], [7.16, 0.51, 8.97], [5.31, 2.76, 5.34], [6.43, 9.19, 0.53], [10.17, 8.15, 9.02], [9.86, 1.07, 3.95], [0.06, 3.11, 1.07], [9.19, 0.8, 6.3], [4.62, 10.0, 2.02], [1.95, 10.03, 3.03], [3.38, 6.06, 3.22], [4.48, 5.41, 8.6], [5.43, 6.71, 4.56], [3.86, 4.28, 1.39], [1.77, 2.11, 2.55], [6.76, 5.03, 5.93], [7.89, 0.27, 2.46], [4.23, 2.03, 1.55], [4.25, 5.07, 5.97], [7.05, 3.78, 3.92], [5.37, 1.32, 7.51], [3.64, 9.95, 7.64], [0.52, 9.4, 5.12], [0.09, 5.37, 0.3], [5.66, 5.42, 2.5], [1.69, 4.48, 2.12], [1.09, 0.28, 7.25], [1.24, 4.73, 6.13], [4.02, 8.58, 3.84], [7.26, 2.68, 6.9], [2.06, 7.24, 9.6], [9.28, 8.61, 6.7], [0.44, 6.89, 5.88], [3.97, 8.74, 10.14], [2.81, 3.68, 4.5], [9.03, 2.1, 8.35], [0.71, 2.54, 6.63], [6.22, 7.0, 7.28], [3.87, 6.45, 0.69], [7.72, 8.04, 2.36], [2.35, 4.91, 9.8], [6.89, 4.94, 8.35], [6.67, 2.77, 9.31], [7.71, 5.71, 1.21], [6.6, 3.34, 1.53], [8.65, 2.62, 2.73], [1.71, 7.83, 3.92], [9.12, 4.26, 7.34], [9.94, 9.12, 2.74], [0.42, 5.89, 8.2], [5.99, 7.05, 9.77], [3.22, 1.83, 6.33], [6.28, 9.31, 4.0], [3.12, 7.1, 5.59], [4.7, 0.71, 9.73], [8.53, 6.3, 9.33], [0.43, 3.4, 4.1], [3.69, 1.35, 3.87], [0.68, 3.44, 8.91], [8.85, 9.55, 0.4], [7.57, 7.49, 5.26], [7.41, 1.28, 4.82]], "Si": [[4.72, 3.55, 3.33], [0.0, 0.84, 1.7], [5.2, 3.59, 7.43], [5.11, 0.48, 5.39], [2.25, 2.79, 0.36], [9.25, 10.12, 8.4], [8.64, 3.96, 9.78], [8.55, 6.46, 7.06], [8.51, 9.44, 4.56], [1.15, 5.61, 4.03], [5.76, 4.9, 0.18], [7.55, 5.98, 3.55], [8.88, 2.94, 5.35], [1.99, 9.55, 9.12], [1.62, 1.38, 4.86], [5.64, 9.13, 8.44], [2.51, 6.0, 7.52], [6.33, 1.17, 0.92], [2.97, 8.21, 1.89], [9.43, 7.4, 0.98]]}}, "density": {"method": "The volume that VASP's r²SCAN gave after the learned potential's quench.", "known_error": "Against 31 measured amorphous metals it was 3% high on average, and its root-mean-square error in a change was 9%.", "g_per_cm3": 8.12}}